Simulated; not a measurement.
{"formula": "GaS", "space_group": "P6_3/mmc", "property": "the electronic and static permittivities, Born charges and optical vibrations at Γ", "method": {"name": "the dielectric response, starting from the crystal as relaxed in HSEsol", "program": "our DFT code", "run_in": "HSEsol", "as_run": ["Our DFT code calculated the response to a field and the vibrations at Γ by perturbation theory in HSEsol, for the relaxed crystal. The force constants come from a coarser k-mesh than usual, and are corrected by the change that r²SCAN shows between the two."], "by_quantity": ["birefringence: HSEsol, of the electrons alone, at long wavelengths; in size", "refractive index: HSEsol, of the electrons alone, at long wavelengths"], "in_general": "Perturbation theory gives the electronic permittivity and, except in most magnets, the Born charges. Where it can't take the ground state's functional, another stands in. Harmonic vibrations give the ions' part. Against measurements, r²SCAN's electronic permittivity was typically 5% off (HSE06's 2%), at worst 31% high or 66% low, and the top frequency 3%. Across 120 crystals, r²SCAN's static permittivity was typically 4% off below 20, and 21% above. Our DFT code gives the electrons' response and force constants. A repeat uses VASP. Our own scripts take slopes where runs give only forces or Berry phases, impose symmetry and sum rules, find the modes, and apply Gonze and Lee's formulas."}, "notes": ["Our DFT code calculated the response to a field and the vibrations at Γ by perturbation theory in HSEsol, for the relaxed crystal. The force constants come from a coarser k-mesh than usual, and are corrected by the change that r²SCAN shows between the two."], "caution": "Some of these results are doubtful; see the notes after them.", "structure": {"cell": {"a": 3.561, "c": 16.101}, "sites": [["Ga", "4f", "1/3", "2/3", 0.1743], ["S", "4f", "1/3", "2/3", 0.6081]], "relaxed_in": "HSEsol", "starting_structure": "a measured one from the Crystallography Open Database"}, "values": {"electronic_permittivity": 5.48, "static_permittivity": 7.5, "refractive_index": 2.342, "birefringence": 0.409, "lowest_optical_vibration_at_Γ_in_cm⁻¹": 14, "highest_vibration_at_Γ_without_the_longitudinal_shift_in_cm⁻¹": 371, "highest_vibration_at_Γ_with_the_longitudinal_shift_in_cm⁻¹": 371}, "notes_on_the_results": {"notes": ["Electronic permittivity ε∞, with the ions held: 6.10 in the plane of a and b and 4.25 along c, with a mean of 5.48. Well below the gap and above the vibrations, the mean gives a refractive index of 2.342, and the birefringence is 0.409, with the lower index for a field along c.", "Born charges in e, as means over directions: Ga +1.81 (principal values +0.90, +2.27 and +2.27), S −1.81 (principal values −2.27, −2.27 and −0.90).", "Static permittivity, with the ions free and the cell held: 8.91 in the plane of a and b and 4.62 along c, with a mean of 7.48. Of the 2.00 that the ions add to the mean, 1.87 comes from the vibration at 304 cm⁻¹ (kinetic energy 69% S and 31% Ga). The polar vibrations' mean frequency, weighted by what each adds and taken over inverse squares, is 306 cm⁻¹.", "Optical vibrations at Γ, without the longitudinal shift, in cm⁻¹: 14 (×2), 21, 73 (×2), 74 (×2), 184, 186, 300 (×2), 300 (×2), 304* (×2), 305 (×2), 331*, 346, 371, 371. Those marked * are infrared-active. The lowest one's kinetic energy is 69% Ga and 31% S, and the highest one's 53% Ga and 47% S. With the field that a long polar wave brings, the polar vibrations reach 368 cm⁻¹ at most, so the highest frequency is still the 371 of one that isn't polar.", "The lowest frequency is too near zero to tell whether the crystal would distort, since for such a vibration a real one under 20 cm⁻¹ can't be told from an imaginary one."], "on_the_method": {"caveats": ["The lowest frequency is too near zero to tell whether the crystal would distort, since for such a vibration a real one under 20 cm⁻¹ can't be told from an imaginary one."]}}, "run_times": {"this_calculation": ["Our DFT code, HSEsol DFPT Γ-point phonons with their ground state (8 atoms, 98 k-points): 95 s on 32 vCPUs (AMD EPYC).", "Our DFT code, r²SCAN DFPT Γ-point phonons with their ground state, 2 runs (8 atoms): 34 s (98 k-points) and 40 s (128 k-points) on 16 vCPUs (Intel Xeon).", "Our DFT code, HSEsol single point (8 atoms, 50 k-points): 47 s on 16 vCPUs (Intel Xeon).", "Our DFT code, HSEsol DFPT permittivity and Born charges with their ground state (8 atoms, 50 k-points, 128-point k-mesh for the field's response in a reduced basis, 16-point k-mesh for the exact exchange in that response): 13 min on 16 vCPUs (Intel Xeon).", "Together these used 4.8 vCPU-hours."]}}